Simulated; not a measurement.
{"formula": "MnRuSn4", "space_group": "I4/mcm", "property": "orbital make-up of the electronic states", "method": {"name": "r²SCAN, with Löwdin's projections of the states", "program": "our DFT code", "known_error": "In our tests on 61 crystals, our DFT code and VASP agreed within 0.05 eV on a centre and 1 point on a share nine times in ten, but another choice of orbitals often changes a share by 10 to 60% of itself, and typically moves a centre by 0.1 eV, or by 0.3 for an early metal's d and 0.7 for a metal's p."}, "notes": ["Our DFT code projects the states on free atoms' orbitals, made orthogonal by Löwdin's method, and our own script averages over energy, so counts and shares are approximate.", "A shell's centre is the mean energy of the middle 80% of its filled states, over all its element's atoms, and its marks are the means around their 10% and 90% points. Its count includes its share of the bonds, so a formally empty shell has one too.", "Energies are from the Fermi level, and states are counted down to −12 eV, or −17 for Sn 5s and Sn 5p. A shell may have gaps between its marks, so its centre is a mean and needn't be a level. Weight in a distant band can pull a mark far out, and the centre too.", "Densities of states are of both spins, and are converged to about 5%, except beside narrow peaks and in dips. Those at the Fermi level are averaged over about 0.1 eV, so beside a steep edge they take in its tail.", "The rest of the states lies in shells that aren't named, such as most elements' outer s, or in no orbital, as between the atoms. Most metals' empty p shells aren't projected on, so their neighbours' counts and shares take in part of that weight.", "These states are calculated without spin–orbit coupling, which would split Sn 5p.", "The remaining notes are on the crystal's structure and ground state.", "r²SCAN can give a metal moments that are too large, or that the real one lacks, and can choose the wrong order."], "values": {"filled_shells": {"Mn 3d": {"electrons_per_atom": 5.5, "centre_eV": -3.58, "lower_mark_eV": -4.8, "upper_mark_eV": -1.6}, "Ru 4d": {"electrons_per_atom": 7.6, "centre_eV": -2.8, "lower_mark_eV": -5.1, "upper_mark_eV": -1.4}, "Sn 5s": {"electrons_per_atom": 1.5, "centre_eV": -7.73, "lower_mark_eV": -10.8, "upper_mark_eV": -3.0}, "Sn 5p": {"electrons_per_atom": 2.6, "centre_eV": -3.88, "lower_mark_eV": -8.7, "upper_mark_eV": -1.2}}, "states_at_the_fermi_level_per_eV_per_atom": 0.11, "mean_states_per_eV_per_atom_in_ranges_from_the_fermi_level": {"−1.5 to 0 eV": 0.35, "−0.3 to 0 eV": 0.078, "0 to 0.3 eV": 0.38, "0 to 1.5 eV": 0.63}, "shares_at_the_fermi_level_percent": {"Sn 5p": 30, "Ru 4d": 29, "Sn 5s": 19, "Mn 3d": 16, "the rest": 6}, "states_at_the_fermi_level_per_eV_per_atom_of_its_element": {"Mn 3d": 0.11, "Ru 4d": 0.19, "Sn 5s": 0.031, "Sn 5p": 0.049}}, "structure": {"cell": {"a": 6.666, "c": 11.219}, "sites": [["Mn", "4c", 0, 0, 0], ["Ru", "4a", 0, 0, 0.25], ["Sn", "16l", 0.1565, 0.6565, 0.1361]], "relaxed_in": "r²SCAN", "starting_structure": "a calculated one from the Alexandria database"}, "ground_state": {"method": "r²SCAN", "program": "our DFT code", "energy_above_hull_meV_per_atom": 0, "magnetic_order": "antiferromagnetic"}, "notes_on_the_results": {"notes": ["Within 1.5 eV of the Fermi level the density of states, per eV and atom and averaged over about 0.1 eV, is highest (0.86) at +0.90 eV. Within 1.5 eV of the Fermi level it is lowest (0.075) at −0.10 eV."]}, "run_times": {"this_property": ["Our DFT code, r²SCAN single point with density of states (12 atoms, 7×7×7 k-mesh, 12×12×12 k-mesh for the density of states, spin-polarised): 99 s on 16 vCPUs (Intel Xeon)."]}}